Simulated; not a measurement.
{"series": "Core levels after adsorption of NH3 on the metals, nitrides and oxides that meet in selective deposition", "what_changes": "the surface", "about": "These values are gathered from the members' own records, and the series may have further members that aren't given here. A pair of members is compared in the methods that have both. The methods disagree on it if two put it in opposite orders, each by more than any stated margin, and it's otherwise too close to tell if one is within that margin. Signs are counted likewise. A percentage is null where the mean size is within the margin. Agreement between methods doesn't show that they're right.", "quantities": [{"quantity": "N 1s binding energy from the Fermi level, in eV", "methods_and_checks": ["Plane-wave PAW DFT in VASP 6.6.1, as the difference of total energies with and without a core hole, corrected on a surface for the hole's periodic images. Each functional takes the same structure, which r²SCAN+rVV10 in our DFT code relaxed, mostly from a learned potential's proposal. Each element's binding energies are tied to one measured line, so the functionals' agreement on their size shows little, and it's their changes between members that test them. The runs have a frozen core, and on our test molecules r²SCAN's 2p shifts of Al, Si, P and S were on average 6 to 7% larger than all-electron PySCF's, by up to 0.6 eV, and some metals' were off by as large a share or more. A small shift whose initial- and final-state parts nearly cancel can be off by a larger one. A member with unlike atoms of an element gives the sort that its note names. Unless the quantity names an element, that atom can be of another element from one member to the next, as the one that binds comes first. Outside metals each face has its own zero, its vacuum level, so a change of binding energy between faces includes that of their potentials, and spectra wouldn't show it as it stands. Members can differ in their site and coverage, and their own records have the known errors."], "members": [{"member": "bare Cu(111)", "note": "1s of N in NH3, bonded to 3 H, and to Cu of the surface", "r²SCAN": 400.03, "RPBE": 400.0, "PBEsol": 399.94}, {"member": "bare Co(0001)", "note": "1s of N in NH3, bonded to 3 H, and to Co of the surface", "r²SCAN": 399.94, "RPBE": 399.98, "PBEsol": 399.93}, {"member": "bare Ru(0001)", "note": "1s of N in NH3, bonded to 3 H, and to Ru of the surface", "r²SCAN": 399.93, "RPBE": 399.91, "PBEsol": 399.86}, {"member": "Ru(0001), with a quarter layer of O in hcp hollows (2×2)", "note": "1s of N in NH3, bonded to 3 H, and to Ru of the surface", "r²SCAN": 400.11, "RPBE": 400.13, "PBEsol": 400.06}, {"member": "bare Mo(110)", "note": "1s of N in NH3, bonded to 3 H, and to Mo of the surface", "r²SCAN": 400.13, "RPBE": 400.08, "PBEsol": 400.06}, {"member": "Mo(110), with half a layer of O in threefold hollows (2×1)", "note": "1s of N in NH3, bonded to 3 H, and to Mo of the surface", "r²SCAN": 400.3, "RPBE": 400.29, "PBEsol": 400.22}, {"member": "bare W(110)", "note": "1s of N in NH3, bonded to 3 H, and to W of the surface; its sort is unchecked against measurements", "r²SCAN": 400.18, "RPBE": 400.18, "PBEsol": 400.15}, {"member": "bare TiN(100)", "note": "1s of N in NH3, bonded to 3 H, and to Ti of the surface; its sort is unchecked against measurements", "r²SCAN": 400.8, "RPBE": 400.67, "PBEsol": 400.68}], "agreement": {"margin": 0.1, "all methods": {"on_each_member's_sign": {"agree": 8, "disagree": 0}, "on_each_pair's_order": {"agree": 18, "disagree": 0, "too_close_to_tell": 10}}, "RPBE against r²SCAN": {"on_each_member's_sign": {"agree": 8, "disagree": 0}, "on_each_pair's_order": {"agree": 19, "disagree": 0, "too_close_to_tell": 9}, "mean_difference": -0.0225, "mean_absolute_difference_as_percent_of_the_mean_size": 0.0, "mean_absolute_difference_in_changes_between_members_as_percent_of_their_mean_size": 19.6}, "PBEsol against r²SCAN": {"on_each_member's_sign": {"agree": 8, "disagree": 0}, "on_each_pair's_order": {"agree": 19, "disagree": 0, "too_close_to_tell": 9}, "mean_difference": -0.065, "mean_absolute_difference_as_percent_of_the_mean_size": 0.0, "mean_absolute_difference_in_changes_between_members_as_percent_of_their_mean_size": 13.9}}}, {"quantity": "shift from free NH3's N bonded to 3 H, in eV", "methods_and_checks": ["Plane-wave PAW DFT in VASP 6.6.1, as the difference of total energies with and without a core hole, corrected on a surface for the hole's periodic images. Each functional takes the same structure, which r²SCAN+rVV10 in our DFT code relaxed, mostly from a learned potential's proposal. Each element's binding energies are tied to one measured line, so the functionals' agreement on their size shows little, and it's their changes between members that test them. The runs have a frozen core, and on our test molecules r²SCAN's 2p shifts of Al, Si, P and S were on average 6 to 7% larger than all-electron PySCF's, by up to 0.6 eV, and some metals' were off by as large a share or more. A small shift whose initial- and final-state parts nearly cancel can be off by a larger one. A member with unlike atoms of an element gives the sort that its note names. Unless the quantity names an element, that atom can be of another element from one member to the next, as the one that binds comes first. Outside metals each face has its own zero, its vacuum level, so a change of binding energy between faces includes that of their potentials, and spectra wouldn't show it as it stands. Members can differ in their site and coverage, and their own records have the known errors."], "members": [{"member": "bare Cu(111)", "note": "1s of N in NH3, bonded to 3 H, and to Cu of the surface; counted from free NH3's N bonded to 3 H", "r²SCAN": -0.63, "RPBE": -0.92, "PBEsol": -0.65}, {"member": "bare Co(0001)", "note": "1s of N in NH3, bonded to 3 H, and to Co of the surface; counted from free NH3's N bonded to 3 H", "r²SCAN": -0.57, "RPBE": -0.76, "PBEsol": -0.49}, {"member": "bare Ru(0001)", "note": "1s of N in NH3, bonded to 3 H, and to Ru of the surface; counted from free NH3's N bonded to 3 H", "r²SCAN": -0.54, "RPBE": -0.75, "PBEsol": -0.49}, {"member": "Ru(0001), with a quarter layer of O in hcp hollows (2×2)", "note": "1s of N in NH3, bonded to 3 H, and to Ru of the surface; counted from free NH3's N bonded to 3 H", "r²SCAN": -0.2, "RPBE": -0.37, "PBEsol": -0.16}, {"member": "bare Mo(110)", "note": "1s of N in NH3, bonded to 3 H, and to Mo of the surface; counted from free NH3's N bonded to 3 H", "r²SCAN": -0.76, "RPBE": -0.99, "PBEsol": -0.72}, {"member": "Mo(110), with half a layer of O in threefold hollows (2×1)", "note": "1s of N in NH3, bonded to 3 H, and to Mo of the surface; counted from free NH3's N bonded to 3 H", "r²SCAN": -0.13, "RPBE": -0.33, "PBEsol": -0.15}, {"member": "bare W(110)", "note": "1s of N in NH3, bonded to 3 H, and to W of the surface; counted from free NH3's N bonded to 3 H; its sort is unchecked against measurements", "r²SCAN": -0.42, "RPBE": -0.66, "PBEsol": -0.45}, {"member": "bare TiN(100)", "note": "1s of N in NH3, bonded to 3 H, and to Ti of the surface; counted from free NH3's N bonded to 3 H; its sort is unchecked against measurements", "r²SCAN": -2.01, "RPBE": -2.23, "PBEsol": -1.93}, {"member": "hydroxylated monoclinic HfO₂(-111), with 2.3 terminal OH and 2.3 bridging OH per nm²", "note": "1s of N in NH3, bonded to 3 H, and to Hf of the surface; counted from free NH3's N bonded to 3 H; its sort is unchecked against measurements", "r²SCAN": -0.45, "HSE06": -0.4, "PBEsol": -0.53}, {"member": "amorphous SiO₂ with 4.1 OH per nm²", "note": "1s of N in NH3 (which has no bond to the surface), bonded to 3 H; counted from free NH3's N bonded to 3 H; its sort is unchecked against measurements", "r²SCAN": 0.14, "HSE06": 0.15, "PBEsol": 0.07}, {"member": "α-cristobalite SiO₂(101) with 4.9 single silanols per nm²", "note": "1s of N in NH3 (which has no bond to the surface), bonded to 3 H; counted from free NH3's N bonded to 3 H; its sort is unchecked against measurements", "r²SCAN": 0.32, "HSE06": 0.33, "PBEsol": 0.28}, {"member": "α-cristobalite SiO₂(101) with 2.4 OSiMe₃ and 2.4 OH per nm²", "note": "1s of N in NH3 (which has no bond to the surface), bonded to 3 H; counted from free NH3's N bonded to 3 H; its sort is unchecked against measurements", "r²SCAN": -1.06, "HSE06": -1.05, "PBEsol": -1.13}], "agreement": {"margin": 0.1, "all methods": {"on_each_member's_sign": {"agree": 11, "disagree": 0, "too_close_to_tell": 1}, "on_each_pair's_order": {"agree": 56, "disagree": 0, "too_close_to_tell": 10}}, "PBEsol against r²SCAN": {"on_each_member's_sign": {"agree": 11, "disagree": 0, "too_close_to_tell": 1}, "on_each_pair's_order": {"agree": 56, "disagree": 0, "too_close_to_tell": 10}, "mean_difference": -0.00333, "mean_absolute_difference_as_percent_of_the_mean_size": 8.6, "mean_absolute_difference_in_changes_between_members_as_percent_of_their_mean_size": 10.5}, "RPBE against r²SCAN": {"on_each_member's_sign": {"agree": 8, "disagree": 0}, "on_each_pair's_order": {"agree": 21, "disagree": 0, "too_close_to_tell": 7}, "mean_difference": -0.219, "mean_absolute_difference_as_percent_of_the_mean_size": 33.3, "mean_absolute_difference_in_changes_between_members_as_percent_of_their_mean_size": 7.2}, "HSE06 against r²SCAN": {"on_each_member's_sign": {"agree": 4, "disagree": 0}, "on_each_pair's_order": {"agree": 6, "disagree": 0}, "mean_difference": 0.02, "mean_absolute_difference_as_percent_of_the_mean_size": 4.1, "mean_absolute_difference_in_changes_between_members_as_percent_of_their_mean_size": 2.5}}}, {"quantity": "shift from the substrate's own line, of a surface atom that the species has changed, in eV", "methods_and_checks": ["Plane-wave PAW DFT in VASP 6.6.1, as the difference of total energies with and without a core hole, corrected on a surface for the hole's periodic images. Each functional takes the same structure, which r²SCAN+rVV10 in our DFT code relaxed, mostly from a learned potential's proposal. Each element's binding energies are tied to one measured line, so the functionals' agreement on their size shows little, and it's their changes between members that test them. The runs have a frozen core, and on our test molecules r²SCAN's 2p shifts of Al, Si, P and S were on average 6 to 7% larger than all-electron PySCF's, by up to 0.6 eV, and some metals' were off by as large a share or more. A small shift whose initial- and final-state parts nearly cancel can be off by a larger one. A member with unlike atoms of an element gives the sort that its note names. Unless the quantity names an element, that atom can be of another element from one member to the next, as the one that binds comes first. Outside metals each face has its own zero, its vacuum level, so a change of binding energy between faces includes that of their potentials, and spectra wouldn't show it as it stands. Members can differ in their site and coverage, and their own records have the known errors."], "members": [{"member": "bare Cu(111)", "note": "2p3/2 of surface Cu bonded to 9 Cu, and to N of the species", "r²SCAN": -0.28, "RPBE": -0.28, "PBEsol": -0.27}, {"member": "bare Co(0001)", "note": "2p3/2 of surface Co bonded to 9 Co, and to N of the species; its own record has a doubt", "r²SCAN": -0.08, "RPBE": -0.1, "PBEsol": -0.1}, {"member": "bare Ru(0001)", "note": "3d5/2 of surface Ru bonded to 9 Ru, and to N of the species", "r²SCAN": -0.15, "RPBE": -0.15, "PBEsol": -0.13}, {"member": "Ru(0001), with a quarter layer of O in hcp hollows (2×2)", "note": "3d5/2 of surface Ru bonded to 9 Ru, and to N of the species", "r²SCAN": -0.27, "RPBE": -0.25, "PBEsol": -0.22}, {"member": "bare Mo(110)", "note": "3d5/2 of surface Mo bonded to 10 Mo, and to N of the species", "r²SCAN": -0.04, "RPBE": -0.08, "PBEsol": -0.07}, {"member": "Mo(110), with half a layer of O in threefold hollows (2×1)", "note": "3d5/2 of surface Mo bonded to O and 10 Mo, and to N of the species", "r²SCAN": 0.24, "RPBE": 0.18, "PBEsol": 0.19}, {"member": "bare W(110)", "note": "4f7/2 of surface W bonded to 10 W, and to N of the species; its sort is unchecked against measurements", "r²SCAN": -0.05, "RPBE": -0.06, "PBEsol": -0.05}, {"member": "bare TiN(100)", "note": "2p3/2 of surface Ti bonded to 5 N, and to N of the species; its sort is unchecked against measurements", "r²SCAN": 0.15, "RPBE": 0.12, "PBEsol": 0.11}, {"member": "hydroxylated monoclinic HfO₂(-111), with 2.3 terminal OH and 2.3 bridging OH per nm²", "note": "4f7/2 of surface Hf bonded to 6 O, and to N of the species; its sort is unchecked against measurements", "r²SCAN": 0.13, "HSE06": 0.13, "PBEsol": 0.12}], "agreement": {"margin": 0.1, "all methods": {"on_each_member's_sign": {"agree": 6, "disagree": 0, "too_close_to_tell": 3}, "on_each_pair's_order": {"agree": 25, "disagree": 0, "too_close_to_tell": 11}}, "PBEsol against r²SCAN": {"on_each_member's_sign": {"agree": 6, "disagree": 0, "too_close_to_tell": 3}, "on_each_pair's_order": {"agree": 25, "disagree": 0, "too_close_to_tell": 11}, "mean_difference": -0.00778, "mean_absolute_difference_as_percent_of_the_mean_size": 16.5, "mean_absolute_difference_in_changes_between_members_as_percent_of_their_mean_size": 17.3}, "RPBE against r²SCAN": {"on_each_member's_sign": {"agree": 5, "disagree": 0, "too_close_to_tell": 3}, "on_each_pair's_order": {"agree": 19, "disagree": 0, "too_close_to_tell": 9}, "mean_difference": -0.0175, "mean_absolute_difference_as_percent_of_the_mean_size": 14.3, "mean_absolute_difference_in_changes_between_members_as_percent_of_their_mean_size": 14.1}}}, {"quantity": "N 1s binding energy from the clean face's vacuum level, in eV", "methods_and_checks": ["Plane-wave PAW DFT in VASP 6.6.1, as the difference of total energies with and without a core hole, corrected on a surface for the hole's periodic images. Each functional takes the same structure, which r²SCAN+rVV10 in our DFT code relaxed, mostly from a learned potential's proposal. Each element's binding energies are tied to one measured line, so the functionals' agreement on their size shows little, and it's their changes between members that test them. The runs have a frozen core, and on our test molecules r²SCAN's 2p shifts of Al, Si, P and S were on average 6 to 7% larger than all-electron PySCF's, by up to 0.6 eV, and some metals' were off by as large a share or more. A small shift whose initial- and final-state parts nearly cancel can be off by a larger one. A member with unlike atoms of an element gives the sort that its note names. Unless the quantity names an element, that atom can be of another element from one member to the next, as the one that binds comes first. Outside metals each face has its own zero, its vacuum level, so a change of binding energy between faces includes that of their potentials, and spectra wouldn't show it as it stands. Members can differ in their site and coverage, and their own records have the known errors."], "members": [{"member": "hydroxylated monoclinic HfO₂(-111), with 2.3 terminal OH and 2.3 bridging OH per nm²", "note": "1s of N in NH3, bonded to 3 H, and to Hf of the surface; its sort is unchecked against measurements", "r²SCAN": 405.07, "HSE06": 405.12, "PBEsol": 404.99}, {"member": "amorphous SiO₂ with 4.1 OH per nm²", "note": "1s of N in NH3 (which has no bond to the surface), bonded to 3 H; its sort is unchecked against measurements", "r²SCAN": 405.66, "HSE06": 405.67, "PBEsol": 405.59}, {"member": "α-cristobalite SiO₂(101) with 4.9 single silanols per nm²", "note": "1s of N in NH3 (which has no bond to the surface), bonded to 3 H; its sort is unchecked against measurements", "r²SCAN": 405.84, "HSE06": 405.85, "PBEsol": 405.8}, {"member": "α-cristobalite SiO₂(101) with 2.4 OSiMe₃ and 2.4 OH per nm²", "note": "1s of N in NH3 (which has no bond to the surface), bonded to 3 H; its sort is unchecked against measurements", "r²SCAN": 404.46, "HSE06": 404.47, "PBEsol": 404.39}], "agreement": {"margin": 0.1, "all methods": {"on_each_member's_sign": {"agree": 4, "disagree": 0}, "on_each_pair's_order": {"agree": 6, "disagree": 0}}, "HSE06 against r²SCAN": {"on_each_member's_sign": {"agree": 4, "disagree": 0}, "on_each_pair's_order": {"agree": 6, "disagree": 0}, "mean_difference": 0.02, "mean_absolute_difference_as_percent_of_the_mean_size": 0.0, "mean_absolute_difference_in_changes_between_members_as_percent_of_their_mean_size": 2.5}, "PBEsol against r²SCAN": {"on_each_member's_sign": {"agree": 4, "disagree": 0}, "on_each_pair's_order": {"agree": 6, "disagree": 0}, "mean_difference": -0.065, "mean_absolute_difference_as_percent_of_the_mean_size": 0.0, "mean_absolute_difference_in_changes_between_members_as_percent_of_their_mean_size": 2.5}}}]}